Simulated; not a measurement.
{"material": "amorphous SiO₂/largely crystalline HfO₂ with an oxide layer of 75% V and 25% Ta", "family": "dipole layers between amorphous silica and largely crystalline hafnia", "design": {"dopant": "Ta", "codopant": "V", "share": 75}, "added_cations_1e14_per_cm2": {"Ta": 1.81, "V": 5.44}, "method": "Learned potentials made this structure. NEP89 quenched the two films, and PET-MAD relaxed them, and then, with every mass set to 25 u, melted the middle of the stack at 5000 K, held it at 3200 K for 4.5 ps, cooled it to 1400 K in 9 ps and then to 100 K, and relaxed it. r²SCAN at 500 eV (PAW, Γ point, dipole correction) then relaxed it for up to 12 steps, towards 0.12 eV/Å. Atoms tagged 0 stayed where the potentials put them, and those tagged 2 moved as one body. The undoped stacks' and crystalline oxides' values were calculated beforehand in the DFT code, with the same PAW files. A threshold shift is the vacuum step of a blank, which is the same stack with a layer of HfO₂, less this stack's.", "check_against_measurements": "This method missed its check: for six elements, differences between mean shifts were 0.32 V off, where 0.25 was allowed and predicting no change gives 0.44. That supports a large change's direction, and not its size. The other quantities are unchecked. No measured shift was compared for V.", "limits": "There is no silicon channel, gate metal or fixed charge, and the layer was put at the interface by hand. The potentials have no explicit long-range electrostatics. PET-MAD's energies favour large dipoles more than r²SCAN's do, so it probably exaggerates differences between layers. The slab's free faces can set its gap. The melt's height is fixed by an assumed volume for each oxide, which the added thickness mostly repeats.", "note": "This is one small glass. Its step scatters from glass to glass by 0.6 to 1.2 V, depending on the layer, so only the mean of many is a prediction. A state's shares are as the DFT code divides it among the atoms, and another division would give other shares.", "zero_of_the_shifts": "The blank only adds HfO₂ to HfO₂, which should shift nothing, yet its vacuum step lies 0.26 ± 0.05 V from that of the stack with no layer, for an unknown cause. So the zero of these shifts is unsure by about that much, and those from the blank were mostly more negative than the measured ones.", "threshold_shift_of_all_cells_V": {"mean": -0.383, "standard_error": 0.068, "cells": 124, "mean_from_the_stack_with_no_layer": -0.123}, "r2SCAN": {"vacuum_step_hafnia_less_silica_eV": -0.615, "slab_gap_eV": 1.752, "highest_filled_state_shares": {"O": 0.95, "Si": 0.0, "Hf": 0.05, "Ta": 0.0, "V": 0.0}, "lowest_empty_state_shares": {"O": 0.28, "Si": 0.02, "Hf": 0.01, "Ta": 0.0, "V": 0.7}, "threshold_shift_V": -0.847, "largest_force_left_eV_per_angstrom": 0.072, "dopants": {"Ta": {"effective_coordination_number": 5.34, "oxygen_bond_angstrom": 1.954, "share_of_its_oxygens_on_Si": 0.36, "share_of_its_oxygens_on_Hf": 0.36}, "V": {"effective_coordination_number": 3.73, "oxygen_bond_angstrom": 1.715, "share_of_its_oxygens_on_Si": 0.14, "share_of_its_oxygens_on_Hf": 0.59}}, "Si_O_Si_bridges": 44, "oxygens_on_one_Si": 8, "O_O_bonds": 0}, "structure_from_the_learned_potentials": {"cell_angstrom": [10.5, 10.5, 30.0], "elements": "O Si O O O O O O O O O O O Si Si Si O O Si Si O O O O Si Si O Si Si O Si O Si O O O O Si O Si Si O O O Si O O O O O Si O O O O O O O Si O Si O Si O O Si Si Si Si O O O Hf O O Hf Hf O O O O O O O O O O O O Hf O O O Hf O Hf O O O O O O Hf O Hf O O Hf Hf Hf O O Hf O O O Hf Hf O O O O Hf O Hf Hf O Hf O Hf O Hf O O Hf Hf O O O Hf O O O Hf O O O Ta O Ta O O O O O O V V O O O V O V O V O V O O O O", "tags": "0110011100010000110011011111000110010011100000101001011000011110001100111112112222211121222111121121222111221121222211221121212211222112221112121111111111111111111111111111", "positions_angstrom": [[9.02, 7.674, 6.086], [8.366, 8.919, 14.064], [2.189, 7.108, 11.062], [6.569, 7.898, 8.696], [5.704, 0.952, 7.738], [5.83, 8.474, 11.815], [6.77, 6.284, 12.826], [2.475, 1.691, 9.847], [7.184, 9.766, 6.149], [5.627, 4.313, 5.52], [6.888, 3.154, 7.405], [1.542, 1.548, 12.276], [9.786, 10.264, 6.046], [10.114, 6.482, 6.424], [3.222, 9.884, 6.367], [6.782, 3.162, 5.777], [9.067, 9.656, 15.369], [1.522, 7.433, 13.613], [4.653, 4.762, 6.786], [9.652, 3.538, 6.061], [5.809, 6.167, 10.46], [9.502, 8.088, 13.262], [3.261, 10.345, 7.919], [5.632, 2.584, 9.796], [6.681, 7.115, 11.463], [2.516, 7.973, 9.698], [1.793, 9.463, 9.767], [0.007, 6.861, 13.538], [9.175, 4.836, 8.683], [6.327, 1.685, 5.286], [5.993, 0.391, 6.214], [7.465, 10.12, 10.243], [4.51, 9.2, 11.217], [0.166, 2.249, 5.92], [3.303, 5.57, 6.362], [0.006, 5.842, 12.271], [5.41, 5.811, 7.752], [2.508, 6.942, 6.779], [4.091, 8.374, 9.871], [5.272, 1.73, 11.127], [7.775, 8.745, 9.421], [2.224, 7.022, 8.371], [3.272, 8.268, 6.286], [9.987, 6.098, 8.017], [8.67, 9.215, 6.577], [1.891, 0.118, 5.745], [8.047, 7.668, 10.685], [4.352, 3.371, 7.623], [4.718, 0.241, 10.818], [10.084, 5.055, 5.614], [0.534, 0.724, 6.449], [9.878, 4.448, 10.088], [1.067, 7.062, 6.067], [3.333, 9.04, 12.331], [5.585, 5.36, 15.357], [8.748, 9.251, 8.198], [8.274, 3.358, 5.205], [9.363, 3.619, 7.644], [5.638, 2.512, 8.211], [4.013, 2.539, 11.802], [7.778, 0.368, 11.648], [3.998, 6.682, 13.196], [0.196, 4.482, 11.463], [4.597, 10.316, 5.646], [0.81, 0.624, 8.078], [6.348, 6.304, 8.952], [2.48, 2.47, 11.276], [2.746, 7.534, 12.569], [2.168, 0.381, 8.968], [7.698, 5.417, 8.947], [7.858, 10.011, 12.993], [1.724, 3.916, 11.225], [1.859, 9.965, 20.621], [6.228, 4.898, 18.659], [7.232, 8.75, 21.163], [1.976, 0.771, 24.362], [4.107, 1.13, 18.187], [1.706, 8.508, 19.206], [3.725, 7.17, 24.794], [3.725, 9.977, 24.735], [7.224, 9.979, 24.742], [7.227, 1.92, 24.793], [3.726, 4.727, 24.74], [10.316, 10.203, 17.453], [7.077, 3.545, 21.004], [4.182, 0.713, 16.223], [8.966, 4.774, 22.786], [0.359, 1.939, 16.636], [8.974, 7.495, 22.979], [8.975, 0.773, 24.365], [5.474, 10.022, 22.781], [6.575, 9.984, 16.404], [0.527, 6.132, 20.361], [5.441, 9.128, 20.317], [0.182, 8.785, 21.188], [1.976, 6.022, 24.367], [3.614, 8.998, 21.136], [2.624, 5.234, 18.74], [8.964, 10.023, 22.78], [1.209, 3.194, 19.064], [7.223, 4.73, 24.748], [5.474, 4.774, 22.785], [5.477, 0.772, 24.366], [0.088, 0.645, 20.328], [7.235, 6.795, 18.847], [2.479, 0.817, 19.266], [3.725, 1.918, 24.792], [0.226, 3.358, 23.267], [10.284, 1.579, 18.609], [1.843, 4.579, 20.618], [1.973, 4.769, 22.784], [5.636, 7.036, 17.42], [3.727, 8.608, 23.264], [1.976, 2.243, 22.975], [5.476, 7.495, 22.981], [1.973, 10.018, 22.779], [6.283, 3.974, 16.736], [8.935, 4.564, 20.504], [0.223, 9.977, 24.732], [0.226, 7.17, 24.792], [5.785, 2.414, 18.045], [0.358, 7.012, 17.71], [0.226, 8.607, 23.262], [8.171, 4.467, 16.458], [7.226, 3.363, 23.269], [8.889, 9.928, 20.71], [7.227, 7.171, 24.795], [3.726, 3.359, 23.266], [8.982, 5.554, 18.719], [7.059, 1.907, 19.664], [0.227, 1.918, 24.791], [8.974, 6.024, 24.37], [5.478, 2.245, 22.98], [7.52, 6.011, 20.742], [8.407, 9.36, 17.362], [5.477, 6.023, 24.37], [8.976, 2.247, 22.978], [0.224, 4.728, 24.738], [7.137, 8.027, 14.588], [5.573, 5.124, 20.642], [3.783, 4.039, 21.002], [1.976, 7.492, 22.977], [8.348, 7.301, 16.982], [7.225, 8.612, 23.266], [3.252, 2.991, 17.281], [5.352, 0.337, 13.888], [6.711, 1.575, 11.856], [9.551, 5.741, 16.734], [10.018, 6.186, 14.924], [5.579, 6.855, 14.292], [5.371, 0.609, 19.742], [8.871, 2.928, 19.192], [7.64, 0.888, 21.163], [8.371, 0.513, 18.708], [9.305, 0.974, 11.463], [6.308, 2.413, 15.439], [5.665, 0.789, 15.377], [5.32, 8.621, 17.027], [4.692, 8.223, 15.428], [6.755, 8.826, 18.583], [5.322, 7.012, 20.066], [1.999, 4.019, 17.754], [0.169, 3.647, 21.221], [0.336, 7.554, 19.296], [10.022, 3.388, 12.507], [0.169, 0.429, 15.799], [9.178, 8.385, 19.185], [10.349, 1.714, 12.63], [4.28, 9.368, 18.173], [9.981, 1.211, 14.142], [0.694, 4.628, 16.765], [1.556, 10.377, 15.33]]}, "structure_after_r2SCAN": {"cell_angstrom": [10.5, 10.5, 30.0], "elements": "O Si O O O O O O O O O O O Si Si Si O O Si Si O O O O Si Si O Si Si O Si O Si O O O O Si O Si Si O O O Si O O O O O Si O O O O O O O Si O Si O Si O O Si Si Si Si O O O Hf O O Hf Hf O O O O O O O O O O O O Hf O O O Hf O Hf O O O O O O Hf O Hf O O Hf Hf Hf O O Hf O O O Hf Hf O O O O Hf O Hf Hf O Hf O Hf O Hf O O Hf Hf O O O Hf O O O Hf O O O Ta O Ta O O O O O O V V O O O V O V O V O V O O O O", "tags": "0110011100010000110011011111000110010011100000101001011000011110001100111112112222211121222111121121222111221121222211221121212211222112221112121111111111111111111111111111", "positions_angstrom": [[9.02, 7.674, 6.086], [8.393, 8.883, 14.041], [2.209, 7.105, 11.053], [6.569, 7.898, 8.696], [5.704, 0.952, 7.738], [5.844, 8.459, 11.808], [6.79, 6.248, 12.805], [2.5, 1.685, 9.842], [7.184, 9.766, 6.149], [5.627, 4.313, 5.52], [6.888, 3.154, 7.405], [1.587, 1.542, 12.28], [9.786, 10.264, 6.046], [10.114, 6.482, 6.424], [3.222, 9.884, 6.367], [6.782, 3.162, 5.777], [9.106, 9.602, 15.344], [1.54, 7.407, 13.602], [4.653, 4.762, 6.786], [9.652, 3.538, 6.061], [5.8, 6.165, 10.452], [9.524, 8.063, 13.224], [3.261, 10.345, 7.919], [5.653, 2.574, 9.794], [6.689, 7.095, 11.46], [2.526, 7.975, 9.697], [1.795, 9.464, 9.764], [0.025, 6.835, 13.524], [9.175, 4.836, 8.683], [6.327, 1.685, 5.286], [5.993, 0.391, 6.214], [7.489, 10.112, 10.25], [4.525, 9.194, 11.22], [0.166, 2.249, 5.92], [3.303, 5.57, 6.362], [0.03, 5.819, 12.254], [5.41, 5.811, 7.752], [2.508, 6.942, 6.779], [4.098, 8.386, 9.864], [5.303, 1.724, 11.132], [7.779, 8.737, 9.424], [2.224, 7.022, 8.371], [3.272, 8.268, 6.286], [9.987, 6.098, 8.017], [8.67, 9.215, 6.577], [1.891, 0.118, 5.745], [8.052, 7.651, 10.672], [4.352, 3.371, 7.623], [4.749, 0.235, 10.827], [10.084, 5.055, 5.614], [0.534, 0.724, 6.449], [9.876, 4.43, 10.086], [1.067, 7.062, 6.067], [3.343, 9.031, 12.325], [5.574, 5.326, 15.332], [8.748, 9.251, 8.198], [8.274, 3.358, 5.205], [9.363, 3.619, 7.644], [5.638, 2.512, 8.211], [4.043, 2.544, 11.792], [7.81, 0.361, 11.651], [4.016, 6.662, 13.166], [0.213, 4.457, 11.454], [4.597, 10.316, 5.646], [0.81, 0.624, 8.078], [6.348, 6.304, 8.952], [2.51, 2.467, 11.271], [2.764, 7.52, 12.563], [2.168, 0.381, 8.968], [7.698, 5.417, 8.947], [7.882, 9.999, 12.991], [1.744, 3.906, 11.19], [1.859, 9.881, 20.572], [6.222, 4.85, 18.597], [7.237, 8.65, 21.097], [1.97, 0.684, 24.309], [4.098, 1.09, 18.14], [1.71, 8.44, 19.149], [3.719, 7.082, 24.741], [3.719, 9.889, 24.682], [7.218, 9.891, 24.689], [7.221, 1.833, 24.74], [3.719, 4.64, 24.687], [10.342, 10.105, 17.443], [7.063, 3.463, 20.936], [4.179, 0.651, 16.178], [8.959, 4.687, 22.733], [0.455, 1.835, 16.627], [8.968, 7.408, 22.926], [8.968, 0.686, 24.312], [5.468, 9.935, 22.728], [6.594, 9.954, 16.358], [0.523, 6.06, 20.318], [5.445, 9.08, 20.287], [0.188, 8.687, 21.122], [1.97, 5.934, 24.314], [3.612, 8.926, 21.082], [2.6, 5.184, 18.691], [8.958, 9.935, 22.728], [1.22, 3.127, 19.014], [7.217, 4.642, 24.695], [5.468, 4.686, 22.732], [5.47, 0.685, 24.313], [0.086, 0.565, 20.314], [7.232, 6.75, 18.836], [2.454, 0.738, 19.199], [3.719, 1.83, 24.739], [0.22, 3.271, 23.214], [10.318, 1.493, 18.593], [1.837, 4.504, 20.568], [1.967, 4.682, 22.731], [5.64, 7.012, 17.374], [3.721, 8.52, 23.211], [1.97, 2.156, 22.922], [5.469, 7.407, 22.928], [1.967, 9.931, 22.726], [6.272, 3.93, 16.701], [8.935, 4.479, 20.456], [0.217, 9.89, 24.679], [0.22, 7.082, 24.739], [5.808, 2.344, 17.994], [0.341, 6.934, 17.68], [0.22, 8.519, 23.21], [8.157, 4.399, 16.412], [7.219, 3.276, 23.216], [8.882, 9.848, 20.666], [7.221, 7.084, 24.742], [3.72, 3.271, 23.213], [8.968, 5.473, 18.678], [7.069, 1.821, 19.606], [0.221, 1.831, 24.738], [8.968, 5.936, 24.317], [5.472, 2.158, 22.928], [7.509, 5.919, 20.708], [8.417, 9.289, 17.325], [5.47, 5.935, 24.317], [8.969, 2.159, 22.925], [0.218, 4.64, 24.685], [7.168, 7.99, 14.564], [5.571, 5.05, 20.596], [3.778, 3.968, 20.942], [1.969, 7.405, 22.924], [8.336, 7.235, 16.944], [7.219, 8.525, 23.214], [3.282, 2.955, 17.258], [5.355, 0.31, 13.833], [6.749, 1.576, 11.848], [9.539, 5.672, 16.707], [10.032, 6.154, 14.9], [5.597, 6.825, 14.278], [5.342, 0.558, 19.702], [8.9, 2.838, 19.165], [7.606, 0.787, 21.108], [8.39, 0.436, 18.665], [9.34, 0.966, 11.471], [6.291, 2.37, 15.381], [5.661, 0.747, 15.332], [5.33, 8.598, 16.987], [4.711, 8.206, 15.374], [6.746, 8.794, 18.529], [5.341, 6.955, 20.011], [1.994, 3.963, 17.705], [0.172, 3.572, 21.168], [0.337, 7.487, 19.268], [10.07, 3.354, 12.509], [0.213, 0.326, 15.804], [9.165, 8.299, 19.143], [10.394, 1.681, 12.649], [4.282, 9.322, 18.131], [10.027, 1.195, 14.164], [0.671, 4.546, 16.718], [1.582, 10.233, 15.319]]}, "run_times": ["melt and quench of 2 cells with the learned potential PET-MAD, 64 runs (172 atoms): 4,335 to 5,712 s each on 4 vCPUs (AMD EPYC).", "r²SCAN relaxation, 128 runs (172 atoms): 114 to 1,247 s each on 16 vCPUs (AMD EPYC, Intel Xeon).", "HSE06 single point, 4 runs (172 atoms): 740 to 2,369 s each on 16 vCPUs (AMD EPYC, Intel Xeon)."]}